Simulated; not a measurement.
{"formula": "V2WPt8", "space_group": "C2/m", "property": "Bader charges", "method": {"name": "r²SCAN, with Bader's analysis of the density", "program": "our DFT code", "known_error": "In our tests on over 100 crystals, our DFT code's and VASP's mean charges of an element differed by 0.01 e in the median, and by about 0.3 e at most, in perchlorates, where our DFT code's match a calculation with all the electrons."}, "notes": ["Sites are numbered by element in the order of the structure's list, and are given only where an element's atoms differ by 0.05 e or more.", "A Bader charge is not an oxidation state: in a salt it's usually smaller, and in an alloy it also counts how the atoms share the space.", "Our own script averages the atoms' charges, and gives any maximum of the density on a bond between two like atoms of a non-metal or metalloid to those atoms.", "Electrons between the atoms, as in an electride, count as an atom's unless the density has a maximum there.", "The values leave out spin–orbit coupling.", "The remaining notes are on the crystal's structure and ground state.", "r²SCAN can give a metal moments that are too large, or that the real one lacks, and can choose the wrong order."], "structure": {"cell": {"a": 14.082, "b": 3.906, "c": 6.227, "beta": 106.5}, "sites": [["V", "4i", 0.2796, 0, 0.3608], ["W", "2a", 0, 0, 0], ["Pt", "4i", 0.1009, 0, 0.4484], ["Pt", "4i", 0.1813, 0, 0.9143], ["Pt", "4i", 0.3614, 0, 0.8114], ["Pt", "4i", 0.4549, 0, 0.2679]], "relaxed_in": "r²SCAN", "starting_structure": "a calculated one from the Alexandria database"}, "values": {"mean_charges_e": {"V": 1.35, "W": 1.43, "Pt": -0.52}, "charges_of_unlike_sites_e": {"Pt1": -0.6, "Pt2": -0.48, "Pt3": -0.57, "Pt4": -0.41}, "mean_basin_volumes_Å3": {"V": 9.3, "W": 12.5, "Pt": 16.7}}, "ground_state": {"method": "r²SCAN", "program": "our DFT code", "energy_above_hull_meV_per_atom": 42, "magnetic_order": "antiferromagnetic"}, "run_times": {"this_property": ["Our DFT code, r²SCAN single point with Bader charges (22 atoms, 294 k-points, spin-polarised): 2.9 min on 16 vCPUs (Intel Xeon)."]}}